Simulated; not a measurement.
{"formula": "Al5P3S3", "space_group": "Pmm2", "property": "Seebeck coefficient against doping and temperature", "of": {"carriers": "electrons"}, "method": {"name": "Boltzmann equation at a constant relaxation time, on HSE06's bands with spin–orbit coupling, as our own script fitted them to its levels and r²SCAN's", "program": "The DFT code and BoltzTraP2 26.3.1", "known_error": "In our only tests with gaps over 1 eV in r²SCAN, on three oxides and TiCoSb, whose gaps reach 2.2 eV, it fell short of all 14 measured coefficients, typically by a third. Our checks add no k-points between the lines that a note describes, so a value can occasionally be off by several times what they show, above all where many bands cross near an edge, as in a supercell."}, "notes": ["Each mass is that of one parabolic band with as many electrons and the same conductivity or Seebeck coefficient.", "The values without an axis are for grains of all orientations side by side.", "While one sign of carrier conducts, the coefficient depends on how the relaxation time changes with energy, and not on its length. The second set of values has scattering in proportion to the density of states, which in doped crystals missed measurements by more, nearly always falling short, and sometimes had the wrong sign.", "Doping only moves the Fermi level in the static crystal's bands, which is crude at 10²¹ per cm³. Phonon drag and polarons are left out, and whether the crystal can be so doped or so heated isn't calculated.", "The remaining notes are on the crystal's structure and ground state.", "The gap in r²SCAN is typically 20 to 30% too narrow, by our tests."], "values": {"net_doping_per_cm3": [1e+18, 1e+19, 1e+20, 1e+21], "seebeck_coefficient_microvolt_per_K": {"300 K": [-443, -252, -105, -29], "600 K": [-555, -359, -181, -57], "900 K": [-619, -421, -233, -82]}, "seebeck_coefficient_with_scattering_by_density_of_states_microvolt_per_K": {"300 K": [-370, -186, -50, -17], "600 K": [-475, -280, -111, -35], "900 K": [-539, -343, -162, -53]}, "seebeck_coefficient_by_axis_microvolt_per_K": {"a": {"300 K": [-455, -262, -109, -32], "600 K": [-565, -369, -189, -61], "900 K": [-629, -431, -242, -87]}, "b": {"300 K": [-432, -242, -92, -1], "600 K": [-532, -336, -155, -14], "900 K": [-583, -386, -195, -32]}, "c": {"300 K": [-438, -249, -108, -34], "600 K": [-558, -363, -188, -65], "900 K": [-627, -430, -242, -91]}}, "conductivity_over_relaxation_time_1e18_per_ohm_m_s": {"300 K": [0.068, 0.68, 6.4, 48], "600 K": [0.063, 0.63, 6.1, 47], "900 K": [0.059, 0.58, 5.7, 46]}, "conductivity_over_relaxation_time_by_axis_1e18_per_ohm_m_s": {"a": {"300 K": [0.082, 0.84, 8.5, 73], "600 K": [0.083, 0.83, 8.2, 72], "900 K": [0.08, 0.8, 7.9, 70]}, "b": {"300 K": [0.055, 0.54, 4.6, 18], "600 K": [0.045, 0.45, 3.9, 17], "900 K": [0.036, 0.36, 3.3, 16]}, "c": {"300 K": [0.067, 0.66, 6.2, 53], "600 K": [0.062, 0.62, 6.0, 53], "900 K": [0.059, 0.59, 5.8, 52]}}, "fermi_level_above_the_conduction_band_bottom_eV": {"300 K": [-0.06, 0.01, 0.11, 0.37], "600 K": [-0.19, -0.07, 0.08, 0.36], "900 K": [-0.34, -0.16, 0.03, 0.35]}, "conductivity_mass_in_electron_masses": {"300 K": [0.41, 0.41, 0.44, 0.59], "600 K": [0.44, 0.45, 0.47, 0.6], "900 K": [0.48, 0.48, 0.5, 0.61]}, "seebeck_mass_in_electron_masses": {"300 K": [0.68, 0.69, 0.82, 0.96], "600 K": [0.81, 0.81, 0.88, 0.96], "900 K": [0.88, 0.88, 0.91, 0.95]}, "highest_power_factor_over_relaxation_time_1e10_W_per_m_K2_s": {"300 K": 7.2, "600 K": 22, "900 K": 38}, "doping_at_that_power_factor_per_cm3": {"300 K": 2e+20, "600 K": 3e+20, "900 K": 4e+20}, "seebeck_coefficient_at_that_power_factor_microvolt_per_K": {"300 K": -81, "600 K": -124, "900 K": -143}, "with_a_coefficient_of_at_least_100_microvolt_per_K": {"highest_power_factor_over_relaxation_time_1e10_W_per_m_K2_s": {"300 K": 7.1}, "doping_at_that_power_factor_per_cm3": {"300 K": 1e+20}, "seebeck_coefficient_at_that_power_factor_microvolt_per_K": {"300 K": -101}}, "gap_of_these_bands_eV": 2.51}, "structure": {"cell": {"a": 3.793, "b": 11.369, "c": 5.44}, "sites": [["Al", "1a", 0, 0, 0], ["Al", "2g", 0, 0.3432, 0.0155], ["Al", "2h", 0.5, 0.171, 0.5041], ["P", "1c", 0.5, 0, 0.2571], ["P", "2g", 0, 0.1739, 0.7588], ["S", "1b", 0, 0.5, 0.7837], ["S", "2h", 0.5, 0.336, 0.2645]], "relaxed_in": "r²SCAN", "starting_structure": "a calculated one from the Alexandria database"}, "ground_state": {"method": "r²SCAN", "program": "dft", "energy_above_hull_meV_per_atom": 11, "magnetic_order": "none"}, "notes_on_the_results": {"notes": ["The bands are r²SCAN's, corrected by a fit to HSE06's own levels at 60 k-points. Near the edges the fit misses a point that is left out of it by about 1 meV, on average.", "The bands have a gap of 2.51 eV, against a gap of 1.99 eV in r²SCAN with spin–orbit coupling.", "Within 0.3 eV of their bottom, the conduction bands have minima at the zone-boundary point k = (0.5, 0.5, 0) (one valley), at Γ (one valley, 0.02 eV higher) and at the zone-boundary point k = (0.5, 0.5, 0) (one valley, 0.11 eV higher). Here k is in the reciprocal axes of the conventional cell. Valleys with a barrier of under 15 meV between them count as one. Where two bands cross, the interpolation can make the crossing look like a valley.", "The sums count the calculated bands' states within 1.2 eV of the band edges, with BoltzTraP2's limit on the Fermi function's argument (fd._FD_XMAX) set to 60. For the second set, our script finds the mean squared velocity at each energy in bins of 0.005 meV, on up to eight randomly shifted k-meshes.", "BoltzTraP2 interpolated the bands from 307 k-points that symmetry leaves distinct, and misses further points near the edges by about 1 meV. The crystal's lattice planes lie up to 11.4 Å apart, so each k-point near a band edge was put on a line of 12 across the zone, at right angles to those planes. As a check, the sums were repeated with lines of half as many, and with a Fourier series that is smoother from one line to the next, each time with other random shifts. That changes the given tables of Seebeck coefficients and conductivities by 1% or less, with a coefficient's size taken as at least 86 μV/K and at most 500.", "The highest power factor is sought among the dopings of 10¹⁷ to 10²¹ per cm³ that give the coefficient the carriers' own sign, and leave the Fermi level within 0.5 eV of the gap. At 300 K its coefficient is under 100 μV/K in size, so the carriers' own conduction of heat would leave a poor thermoelectric."]}, "run_times": {"this_property": ["r²SCAN+SOC single point with band energies, 4 runs (11 atoms, 40 k-points): from 7 s (bands at 12 k-points) to 13 s (bands at 89 k-points) on 16 vCPUs, summing to 41 s.", "r²SCAN+SOC single point with band energies (11 atoms, 40 k-points, bands at 2 k-points): 23 s on 4 vCPUs (Intel Xeon).", "Gaussian-process model of a hybrid's correction to the bands, 3 runs: 1 to 2 s each on 4 vCPUs (Intel Xeon), summing to 5 s.", "HSE06+SOC single point with band energies, 2 runs (11 atoms, 30 k-points, light settings): 56 s (bands at 28 k-points) and 2.6 min (bands at 20 k-points) on 16 vCPUs.", "r²SCAN+SOC single point with band energies (11 atoms, 40 k-points, bands at 155 k-points): 87 s on 16 vCPUs (Intel Xeon).", "BoltzTraP2, band interpolation and Boltzmann transport, 3 runs (11 atoms, 18 bands): from 16 s to 29 s (both of those: 307 irreducible k-points) on 4 vCPUs (AMD EPYC), summing to 73 s.", "BoltzTraP2, band interpolation and search for valleys (11 atoms, 18 bands, 158 irreducible k-points): 4 s on 4 vCPUs (AMD EPYC).", "Together these used 98 vCPU-minutes."]}}